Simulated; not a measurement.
{"formula": "BaSr3O4", "space_group": "Cmmm", "property": "point defect", "of": {"defect": "interstitial Sr"}, "method": {"name": "HSE06 supercell at one k-point, with the atoms held where r²SCAN left them after a search in PBEsol, and corrected for its size", "program": "VASP 6.6.1, with our DFT code for the band gap and the permittivities, and pydefect 0.10.1 for the correction"}, "notes": ["Charges from +2 to 0 were calculated, in a supercell of 48 atoms whose images lie 9.8 Å apart. There, at one mean-value k-point, away from Γ, VASP relaxed seven defect structures with PBEsol, and then, with r²SCAN, the best at each charge that the defect held. A relaxation stops, often at its first step in the second functional, once it is predicted to gain under 4 meV more in the first or 8 meV in the second, and that gain is counted. One that runs out of steps may have up to 50 meV left. The size correction (after Kumagai and Oba) uses a static permittivity of 23 to 25 by axis.", "Only its likeliest places were calculated, so a lower one may have been missed. Only the nearest neighbours are listed, so longer bonds may be left out.", "The remaining notes are on the crystal's structure and ground state.", "The gap in r²SCAN is typically 20 to 30% too narrow, by our tests."], "caution": "Some of these results are doubtful; see the notes after them.", "structure": {"cell": {"a": 7.45, "b": 10.521, "c": 3.715}, "sites": [["Ba", "2a", 0, 0, 0], ["Sr", "2b", 0.5, 0, 0], ["Sr", "4f", 0.25, 0.25, 0.5], ["O", "4h", 0.261, 0, 0.5], ["O", "4i", 0, 0.255, 0]], "relaxed_in": "r²SCAN", "starting_structure": "a calculated one from the Alexandria database"}, "values": {"host_band_gap_eV": 4.17, "stable_charges": [2, 1, 0], "further_charges_may_be_stable": true, "transition_levels": [{"charges": "+2/+1", "above_valence_band_eV": 3.76, "below_conduction_band_eV": 0.41}, {"charges": "+1/0", "above_valence_band_eV": null, "below_conduction_band_eV": null}]}, "ground_state": {"method": "r²SCAN", "program": "our DFT code", "energy_above_hull_meV_per_atom": 26, "magnetic_order": "none"}, "notes_on_the_results": {"notes": ["VASP then ran HSE06 on three of the defect's structures and on the perfect cell, with the atoms held. Those are the states that were stable in r²SCAN or might become so, and the hybrid hasn't tested any other charge. The valence-band top is the perfect cell's highest level, moved by r²SCAN's step from its k-point to the true top, and the gap of 4.2 eV is HSE06's by our DFT code.", "As the Fermi level rises through the gap, the defect's charge goes from +2 to +1, then 0. (+2/+1) lies 3.76 eV above the valence-band top and 0.41 eV below the conduction-band bottom. (+1/0) isn't settled: at a charge of 0, a further electron may well be held like the one before it, but this method can't show by how much. It isn't known whether the defect can turn negative.", "Counting from the valence-band top, the study from r²SCAN's energies, in the same gap, has (+2/+1) at 3.69 eV; (+1/0) not settled.", "At a charge of +2, it has 4 O at 2.29 Å. At a charge of +1, with one unpaired electron and 80% of the atoms' spin on two Ba and three Sr, it has 4 O at 2.32 Å and 2 Sr at 2.81 Å.", "These further numbers aren't settled. By HSE06's own states, at +2, +1 and 0, (+1/0) lies 0.09 eV inside the conduction band. The energy of so spread an electron depends on the cell. At its one k-point, the perfect crystal's lowest empty level lies 0.37 eV above the conduction-band bottom, and the electron gains up to 0.15 eV by exchange with itself.", "HSE06 often makes so wide a gap too narrow, by a few tenths of an eV or, in the widest, by over 2 eV, so levels may lie further from one edge or both than is given, and one just inside the true gap may be missed.", "The remaining notes are on the crystal's structure and ground state.", "Learned potentials relaxed some other structures of this formula and put them higher, and DFT didn't calculate them, so one may still be lower."], "on_the_method": {"known_error": "This sort of defect wasn't checked systematically, but donors' levels deeper than 0.1 eV were 0.3 eV from measured ones on average, and anion vacancies' 0.5 eV."}}, "run_times": {"this_property": ["Our DFT code, r²SCAN single point (8 atoms, 54 k-points): 6 s on 4 vCPUs (AMD EPYC).", "Our DFT code, HSE06 single point with band energies (8 atoms, 45 k-points, bands at 3 k-points): 23 s on 16 vCPUs (AMD EPYC).", "Our DFT code, r²SCAN single point with band energies (8 atoms, 128 k-points, bands at 4 k-points): 5 s on 4 vCPUs (AMD EPYC).", "Our DFT code, r²SCAN DFPT Γ-point phonons, permittivity and Born charges with their ground state (8 atoms, 54 k-points, further k-points of its own for the field's response): 15 s on 16 vCPUs (AMD EPYC).", "pydefect, finite-size charge corrections, 8 runs: 2 s each on 4 vCPUs, summing to 16 s.", "Its runs, timed or not, include those on the perfect crystal, and the semilocal search for the defect's structures."]}}